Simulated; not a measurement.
{"formula": "Y3ZrFe8", "space_group": "R3m", "property": "plasma frequency and Fermi velocity", "method": {"name": "r²SCAN", "program": "The DFT code and BoltzTraP2 26.3.1", "known_error": "In our tests on 28 metals, its plasma frequencies missed the measured ones by 13% in the median and were mostly too high, most of all in the magnets Fe and FeSn, at 1.7 and 2.6 times the measured."}, "notes": ["BoltzTraP2 interpolated the bands from 290 irreducible k-points. The sums over the Fermi surface are at 300 K, without spin–orbit coupling. The plasma frequency is Drude's, unscreened. All electrons are taken to have one mean free path λ, which isn't calculated. Correlations that make electrons heavier are left out.", "These are the figures of the magnetic order that is given, and can change much with that order.", "The remaining notes are on the crystal's structure and ground state.", "r²SCAN puts the magnetic metals Cr, Fe and Co too low in energy beside many of their compounds, so one that has been made can seem unstable, most of all where that element is among its competing phases.", "r²SCAN can give a metal moments that are too large, or that the real one lacks, and can choose the wrong order."], "values": {"plasma_frequency_eV": 2.89, "rms_fermi_velocity_1e5_m_per_s": 2.76, "resistivity_times_mean_free_path_1e-16_ohm_m2": 22.7, "lowest_plasma_frequency_eV": 2.88, "highest_plasma_frequency_eV": 2.9, "resistivity_times_mean_free_path_along_best_axis_1e-16_ohm_m2": 22.4, "resistivity_times_mean_free_path_along_worst_axis_1e-16_ohm_m2": 23.4, "spin_polarisation_of_current_percent": 62}, "structure": {"cell": {"a": 5.154, "c": 25.287}, "sites": [["Y", "3a", 0, 0, 0], ["Y", "3a", 0, 0, 0.1251], ["Y", "3a", 0, 0, 0.5004], ["Zr", "3a", 0, 0, 0.6252], ["Fe", "3a", 0, 0, 0.3124], ["Fe", "3a", 0, 0, 0.8127], ["Fe", "9b", 0.1659, 0.8341, 0.8975], ["Fe", "9b", 0.1678, 0.8322, 0.3942]], "relaxed_in": "r²SCAN", "starting_structure": "a calculated one from the Alexandria database"}, "ground_state": {"method": "r²SCAN", "program": "dft", "energy_above_hull_meV_per_atom": 44, "magnetic_order": "ferrimagnetic"}, "notes_on_the_results": {"notes": ["The plasma frequency is 2.90 eV in the ab plane and 2.88 along c, with a root mean square of 2.89.", "The resistivity times λ is 22.4 × 10⁻¹⁶ Ω m² in the ab plane and 23.4 along c, with a harmonic mean of 22.7.", "The mean plasma frequency is 2.61 eV for the majority spin and 1.26 eV for the minority spin, which add in squares. In these sums the two spins have 0.14 and 0.54 states per eV and atom, with root-mean-square velocities of 5.46 and 1.35 × 10⁵ m/s. With one relaxation time, the current's spin polarisation is 62%, in favour of the majority spin."]}, "run_times": {"this_property": ["r²SCAN single point with band energies, 5 runs (12 atoms, 500 k-points, spin-polarised): from 26 s (bands at 58 k-points) to 79 s (bands at 320 k-points) on 16 vCPUs (AMD EPYC), summing to 4.7 min.", "BoltzTraP2, band interpolation and Boltzmann transport, 3 runs (12 atoms, 16 bands): from 7 s (132 irreducible k-points) to 9 s (290 irreducible k-points) on 4 vCPUs (AMD EPYC), summing to 24 s.", "Together these used 77 vCPU-minutes."]}}